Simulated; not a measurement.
{"formula": "Sr6Ni5O15", "space_group": "R32", "property": "Raman spectrum", "method": {"name": "harmonic modes at Γ, from force constants by displacements in r²SCAN+U", "program": "The DFT code, with our own scripts for the modes and their symmetries", "known_error": "In our tests on 11 magnets with a gap, ten of them with a U, half of 62 measured Raman lines were met within 1.2%, and nine in ten within 3.8%."}, "notes": ["Only a few kinds of bond are examined in naming a mode's motion, so it may also stretch others.", "Scattering by magnons is left out.", "The remaining notes are on the crystal's structure and ground state.", "In our tests on oxides of divalent Mn or Ni, the gap in r²SCAN with a U was mostly too narrow, by up to 1.8 eV.", "r²SCAN+U can choose the wrong magnetic order, or give one to a crystal that really has none."], "caution": "The crystal's structure or ground state is in some doubt; see the notes after the results.", "structure": {"cell": {"a": 9.435, "c": 12.535}, "sites": [["Sr", "9d", 0.3534, 0, 0], ["Sr", "9e", 0.6648, 0, 0.5], ["Ni", "3a", 0, 0, 0], ["Ni", "6c", 0, 0, 0.2091], ["Ni", "6c", 0, 0, 0.4046], ["O", "9e", 0.1507, 0, 0.5], ["O", "18f", 0.0101, 0.8508, 0.6872], ["O", "18f", 0.0193, 0.1643, 0.1232]], "relaxed_in": "r²SCAN+U (U = 2.4 eV on Ni)", "starting_structure": "a guess, made by putting other elements into another crystal's structure, and relaxing or resizing it with learned potentials"}, "values": {"lines_allowed_by_symmetry": 36, "strongest_line_cm-1": null, "strongest_line_percent_of_area": null, "strongest_line_efficiency_1e-9_per_cm_per_sr": null, "total_efficiency_1e-9_per_cm_per_sr": null, "lines": [{"frequency_cm-1": 81, "symmetry": "E", "kinetic_energy_and_motion": "Sr 88%"}, {"frequency_cm-1": 103, "symmetry": "A1", "kinetic_energy_and_motion": "Sr 97%"}, {"frequency_cm-1": 105, "symmetry": "E", "kinetic_energy_and_motion": "Sr 94%"}, {"frequency_cm-1": 119, "symmetry": "E", "kinetic_energy_and_motion": "Sr 78%"}, {"frequency_cm-1": 133, "symmetry": "E", "kinetic_energy_and_motion": "Sr 48%, Ni 39%"}, {"frequency_cm-1": 160, "symmetry": "A1", "kinetic_energy_and_motion": "Sr 83%"}, {"frequency_cm-1": 160, "symmetry": "E", "kinetic_energy_and_motion": "Sr 84%"}, {"frequency_cm-1": 168, "symmetry": "E", "kinetic_energy_and_motion": "O 41%, Ni 31%, Sr 27%"}, {"frequency_cm-1": 181, "symmetry": "E", "kinetic_energy_and_motion": "O 37%, Sr 37%, Ni 26%"}, {"frequency_cm-1": 187, "symmetry": "E", "kinetic_energy_and_motion": "Sr 50%, Ni 30%, O 20%"}, {"frequency_cm-1": 198, "symmetry": "E", "kinetic_energy_and_motion": "Ni 47%, O 36%, Sr 17%"}, {"frequency_cm-1": 199, "symmetry": "A1", "kinetic_energy_and_motion": "O 79%, Sr 18%"}, {"frequency_cm-1": 213, "symmetry": "E", "kinetic_energy_and_motion": "O 63%, Ni 20%, Sr 17%"}, {"frequency_cm-1": 253, "symmetry": "A1", "kinetic_energy_and_motion": "O 51%, Ni 48%"}, {"frequency_cm-1": 272, "symmetry": "E", "kinetic_energy_and_motion": "O 84%"}, {"frequency_cm-1": 311, "symmetry": "E", "kinetic_energy_and_motion": "O 60%, Ni 38%"}, {"frequency_cm-1": 325, "symmetry": "A1", "kinetic_energy_and_motion": "O 99%"}, {"frequency_cm-1": 365, "symmetry": "E", "kinetic_energy_and_motion": "O 90%"}, {"frequency_cm-1": 391, "symmetry": "E", "kinetic_energy_and_motion": "O 81%, Ni 19%"}, {"frequency_cm-1": 405, "symmetry": "E", "kinetic_energy_and_motion": "O 71%, Ni 29%"}, {"frequency_cm-1": 415, "symmetry": "E", "kinetic_energy_and_motion": "O 88%; stretches Ni–O"}, {"frequency_cm-1": 426, "symmetry": "A1", "kinetic_energy_and_motion": "O 66%, Ni 34%"}, {"frequency_cm-1": 428, "symmetry": "E", "kinetic_energy_and_motion": "O 94%"}, {"frequency_cm-1": 442, "symmetry": "E", "kinetic_energy_and_motion": "O 90%"}, {"frequency_cm-1": 450, "symmetry": "E", "kinetic_energy_and_motion": "O 83%, Ni 17%"}, {"frequency_cm-1": 499, "symmetry": "A1", "kinetic_energy_and_motion": "O 69%, Ni 31%"}, {"frequency_cm-1": 501, "symmetry": "E", "kinetic_energy_and_motion": "O 89%; stretches Ni–O"}, {"frequency_cm-1": 511, "symmetry": "A1", "kinetic_energy_and_motion": "O 64%, Ni 35%; stretches Ni–O"}, {"frequency_cm-1": 576, "symmetry": "E", "kinetic_energy_and_motion": "O 99%; stretches Ni–O"}, {"frequency_cm-1": 591, "symmetry": "E", "kinetic_energy_and_motion": "O 87%; stretches Ni–O"}, {"frequency_cm-1": 623, "symmetry": "A1", "kinetic_energy_and_motion": "O 91%; stretches Ni–O"}, {"frequency_cm-1": 625, "symmetry": "E", "kinetic_energy_and_motion": "O 70%, Ni 30%; stretches Ni–O"}, {"frequency_cm-1": 637, "symmetry": "E", "kinetic_energy_and_motion": "O 73%, Ni 27%; stretches Ni–O"}, {"frequency_cm-1": 649, "symmetry": "E", "kinetic_energy_and_motion": "O 82%, Ni 18%; stretches Ni–O"}, {"frequency_cm-1": 658, "symmetry": "A1", "kinetic_energy_and_motion": "O 79%, Ni 21%; stretches Ni–O"}, {"frequency_cm-1": 680, "symmetry": "A1", "kinetic_energy_and_motion": "O 85%, Ni 15%; stretches Ni–O"}], "optical_modes_by_where_symmetry_allows_them": {"Raman": "11A1", "infrared": "14A2", "Raman and infrared": "25E"}}, "ground_state": {"method": "r²SCAN+U", "program": "dft", "energy_above_hull_meV_per_atom": 9, "magnetic_order": "ferromagnetic", "kind_of_order_is_decided_in_this_method": false}, "notes_on_the_results": {"notes": ["The lines' areas aren't calculated. The DFT code gives a magnet's only in a GGA, and in PBEsol without a U this one has no gap, or almost none.", "A separate calculation of its harmonic spectrum, by frozen waves, found no imaginary mode at its own wavevectors.", "The remaining notes are on the crystal's structure and ground state.", "The magnetic order is undecided, since the lowest states are too close to rank with confidence.", "The gap depends on the order: in r²SCAN+U and on the same k-points, another state, with opposed spins and no net moment, has a gap that is 0.07 eV wider."]}, "run_times": {"this_property": ["r²SCAN+U finite-difference Γ-point phonons with their ground state (26 atoms, 80 k-points, spin-polarised): 13 min on 16 vCPUs (AMD EPYC).", "PBEsol single point (26 atoms, 32 k-points, spin-polarised): 17 s on 4 vCPUs (AMD EPYC).", "Together these used 3.4 vCPU-hours."]}}